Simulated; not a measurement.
{"formula": "Cu2PtCl6", "space_group": "R-3", "property": "spin–orbit splittings at the band edges", "method": {"name": "r²SCAN with spin–orbit coupling", "program": "dft", "known_error": "In our tests on 11 semiconductors with no atom heavier than tellurium, r²SCAN's split-off energies were typically 5% under the measured ones (in Carrier and Wei, arXiv:cond-mat/0403409), while its gaps are usually too narrow, and its spin splittings have had only one test against measurement (Sakano et al., arXiv:1205.3005)."}, "notes": ["The bands, and so the gap, were made self-consistent with spin–orbit coupling, with no atom moved.", "The crystal has an inversion, which with time reversal keeps every level twofold, so no band's spins are split.", "Coordinates of k are in the reciprocal axes of the conventional cell.", "The remaining notes are on the crystal's structure and ground state.", "r²SCAN binds monovalent Cu in halides too weakly against divalent Cu and the metal, by 0.3 to 0.5 eV for each Cu atom in our tests against measurement. So it makes the real CuCl, CuBr and CuI unstable, and halides with less Cu too stable.", "r²SCAN+rVV10 puts Cu's and Ag's filled d levels too high, so such a compound's gap is typically 1 to 2 eV too narrow, and can close."], "values": {"r²SCAN_gap_without_the_coupling_eV": 1.0, "r²SCAN_gap_with_the_coupling_eV": 0.98, "valence_top_at": "near k = (0, 0, 0.5)", "conduction_bottom_at": "near k = (0.25, 0.21, 0.79)", "valence_spin_splitting_meV": 0, "valence_spin_splitting_coefficient_α_eV_Å": 0, "conduction_spin_splitting_meV": 0, "conduction_spin_splitting_coefficient_α_eV_Å": 0}, "structure": {"cell": {"a": 6.171, "c": 17.107}, "sites": [["Cu", "6c", 0, 0, 0.2584], ["Pt", "3a", 0, 0, 0], ["Cl", "18f", -0.0169, 0.3024, 0.9199]], "relaxed_in": "r²SCAN+rVV10", "starting_structure": "a calculated one, made by putting other elements into a structure from the Materials Project or the Crystallography Open Database and relaxing it with the learned potential PET-OMat"}, "ground_state": {"method": "r²SCAN+rVV10", "program": "dft", "energy_above_hull_meV_per_atom": 29, "magnetic_order": "none"}, "notes_on_the_results": {"notes": ["Without the coupling, neither edge is a threefold level that lies clear of the other bands, so no split-off energy is given."]}, "run_times": {"this_property": ["r²SCAN single point, 2 runs (9 atoms): 8 s (4×4×4 k-mesh) and 12 s (6×6×6 k-mesh) on 4 vCPUs (Intel Xeon).", "r²SCAN single point with band energies, 3 runs (9 atoms, 4×4×4 k-mesh): from 11 s (bands at 52 k-points) to 16 s (bands at 70 k-points) on 4 vCPUs (Intel Xeon), summing to 38 s.", "r²SCAN+SOC single point with band energies (9 atoms, 4×4×4 k-mesh, with a search for the band edges over many further k-points): 11 s on 16 vCPUs (Intel Xeon).", "Together these used 6.8 vCPU-minutes."]}}